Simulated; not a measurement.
{"formula": "BiMnCr2O8", "space_group": "Cmmm", "property": "orbital make-up of the electronic states", "method": {"name": "r²SCAN+U (U = 1.7 eV on Mn and 1 eV on Cr), with Löwdin's projections of the states", "program": "our DFT code", "known_error": "In our tests on eleven compounds of Cr to Ni, VASP's U, which acts on other orbitals than our DFT code's, gave the d states 1 to 9 points more of the valence edge, in one made the lowest empty state another band's, and moved the d states' centre up by up to 0.4 eV and the anion's p down by up to 0.6 in the five where those were compared, while another choice of orbitals often changes a share by 10 to 60% of itself."}, "notes": ["Our DFT code projects the states on free atoms' orbitals, made orthogonal by Löwdin's method, and our own script averages over energy, so counts and shares are approximate.", "A shell's centre is the mean energy of the middle 80% of its filled states, over all its element's atoms, and its marks are the means around their 10% and 90% points. Its count includes its share of the bonds, so a formally empty shell has one too.", "What a shell has below the lowest energy that is counted, as in the 2s bands of N, O and F, is left out, so its count can be short.", "Energies are from the Fermi level, and states are counted down to −12 eV, or −17 for Bi 6s. A shell may have gaps between its marks, so its centre is a mean and needn't be a level. Weight in a distant band can pull a mark far out, and the centre too.", "The U lowers the filled states of the shell that it acts on and raises the empty ones, so these figures depend on its size.", "Densities of states are of both spins, and are converged to about 5%, except beside narrow peaks and in dips. Those at the Fermi level are averaged over about 0.1 eV, so beside a steep edge they take in its tail.", "The rest of the states lies in shells that aren't named, such as most elements' outer s, or in no orbital, as between the atoms. Most metals' empty p shells aren't projected on, so their neighbours' counts and shares take in part of that weight.", "These states are calculated without spin–orbit coupling, which would split Bi 6p.", "The remaining notes are on the crystal's structure and ground state.", "r²SCAN+U can choose the wrong magnetic order, or give one to a crystal that really has none."], "caution": "The crystal's structure or ground state is in some doubt; see the notes after the results.", "values": {"filled_shells": {"Bi 6s": {"electrons_per_atom": 1.0, "centre_eV": -9.88, "lower_mark_eV": -10.4, "upper_mark_eV": -5.8}, "Bi 6p": {"electrons_per_atom": 1.0, "centre_eV": -5.35, "lower_mark_eV": -6.8, "upper_mark_eV": -2.7}, "Mn 3d": {"electrons_per_atom": 4.8, "centre_eV": -4.74, "lower_mark_eV": -6.4, "upper_mark_eV": -2.0}, "Cr 3d": {"electrons_per_atom": 4.0, "centre_eV": -2.85, "lower_mark_eV": -5.8, "upper_mark_eV": -0.5}, "O 2p": {"electrons_per_atom": 4.9, "centre_eV": -3.61, "lower_mark_eV": -6.2, "upper_mark_eV": -1.4}}, "states_at_the_fermi_level_per_eV_per_atom": 0.18, "mean_states_per_eV_per_atom_in_ranges_from_the_fermi_level": {"−1.5 to 0 eV": 0.43, "−0.3 to 0 eV": 0.27, "0 to 0.3 eV": 0.17, "0 to 1.5 eV": 0.14}, "shares_at_the_fermi_level_percent": {"O 2p": 51, "Cr 3d": 43, "Mn 3d": 2, "the rest": 3}, "states_at_the_fermi_level_per_eV_per_atom_of_its_element": {"Bi 6s": 0.004, "Bi 6p": 0.008, "Mn 3d": 0.05, "Cr 3d": 0.45, "O 2p": 0.14}}, "structure": {"cell": {"a": 6.413, "b": 6.442, "c": 6.115}, "sites": [["Bi", "2a", 0, 0, 0], ["Mn", "2d", 0, 0, 0.5], ["Cr", "4l", 0, 0.5, 0.2642], ["O", "4g", 0.32, 0, 0], ["O", "4h", 0.3021, 0, 0.5], ["O", "8n", 0, 0.1985, 0.2732]], "relaxed_in": "r²SCAN+U (U = 1.7 eV on Mn and 1 eV on Cr)", "starting_structure": "a calculated one from the Alexandria database"}, "ground_state": {"method": "r²SCAN+U", "program": "our DFT code", "energy_above_hull_meV_per_atom": 100, "magnetic_order": "ferrimagnetic"}, "notes_on_the_results": {"notes": ["Within 1.5 eV of the Fermi level the density of states, per eV and atom and averaged over about 0.1 eV, is highest (0.89) at the lower end of that range. Within 1.5 eV of the Fermi level it is lowest (0.016) at +0.70 eV.", "The remaining notes are on the crystal's structure and ground state.", "The electrons with a U may settle in several states, and this is the lowest that a search found in this cell.", "The crystal comes out as a metal with its U, which suits insulators: a U favours moments, and an order of charges or orbitals that would open a gap can be missed."]}, "run_times": {"this_property": ["Our DFT code, r²SCAN+U single point with density of states (12 atoms, 384 k-points, 2,475-point k-mesh for the density of states, spin-polarised): 45 s on 16 vCPUs (AMD EPYC)."]}}